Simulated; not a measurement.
{"formula": "K2GeF6", "space_group": "P-3m1", "property": "point defect", "of": {"defect": "Tb on K's site"}, "method": {"name": "HSE06 supercell at one k-point, with the atoms held where r²SCAN left them after a search in PBEsol, and corrected for its size, with the 4f electrons of Tb held in the core, as many as Tb³⁺ has", "program": "VASP 6.6.1, with our DFT code for the band gap and the permittivities, and pydefect 0.10.1 for the correction", "known_error": "This sort of defect wasn't checked systematically, but donors' levels deeper than 0.1 eV were 0.3 eV from measured ones on average, and anion vacancies' 0.5 eV; any level at which the 4f shell of Tb gains or loses an electron is missing, and so is any charge that needs one."}, "notes": ["Charges from +2 to 0 were calculated, in a supercell of 54 atoms whose images lie 9.7 Å apart. There, at one mean-value k-point, away from Γ, VASP relaxed twelve defect structures with PBEsol, and then, with r²SCAN, the best at each charge that the defect held. A relaxation stops, often at its first step in the second functional, once it is predicted to gain under 4 meV more in the first or 8 meV in the second, and that gain is counted. One that runs out of steps may have up to 50 meV left. The size correction (after Kumagai and Oba) uses a static permittivity of 5.7 to 7.5 by axis.", "Only the nearest neighbours are listed, so longer bonds may be left out.", "The remaining notes are on the crystal's structure and ground state.", "The gap of a halide in r²SCAN is typically 25 to 35% too narrow, by our tests."], "caution": "Some of these results are doubtful; see the notes after them.", "values": {"host_band_gap_eV": 8.74, "stable_charges": [2, 0], "further_charges_may_be_stable": true, "transition_levels": [{"charges": "+2/0", "above_valence_band_eV": 5.69, "below_conduction_band_eV": 3.06}]}, "structure": {"cell": {"a": 5.61, "c": 4.614}, "sites": [["K", "2d", "1/3", "2/3", 0.2991], ["Ge", "1a", 0, 0, 0], ["F", "6i", 0.1539, 0.8461, 0.7805]], "relaxed_in": "r²SCAN", "starting_structure": "a measured one from the Crystallography Open Database"}, "ground_state": {"method": "r²SCAN", "program": "our DFT code", "energy_above_hull_meV_per_atom": 0, "magnetic_order": "none"}, "notes_on_the_results": {"notes": ["VASP then ran HSE06 on three of the defect's structures and on the perfect cell, with the atoms held. Those are the states that were stable in r²SCAN or might become so, and the hybrid hasn't tested any other charge. The valence-band top is the perfect cell's highest level, moved by r²SCAN's step from its k-point to the true top, and the gap of 8.7 eV is HSE06's by our DFT code.", "As the Fermi level rises through the gap, the defect's charge goes from +2 to 0. (+2/0) lies 5.69 eV above the valence-band top and 3.06 eV below the conduction-band bottom. It takes more than one electron at once (negative U), and there the charge +1 lies 0.70 eV higher. No negative state was found to be stable in the gap.", "Counting from the valence-band top, the study from r²SCAN's energies, in the same gap, has (+2/+1) at 5.09 eV; (+1/0) unsettled at 6.29 eV. That study's energy at a charge of +1 isn't plain r²SCAN's, whose self-interaction tends to spread a carrier. The trapped electron's energy is taken from its orbital, as calculated in the same structure without that carrier. Not all of that study's levels are settled.", "At a charge of +2, it has 10 F at 2.33 to 3.13 Å, where K had 12 F at 2.82 to 2.96 Å (of which 2 F are now 3.23 Å away), and lies 0.4 Å off the site. At a charge of 0, it has 9 F at 2.04 to 2.93 Å, where K had 12 F at 2.82 to 2.96 Å (of which 3 F are now 3.37 to 3.65 Å away), and lies 0.7 Å off the site, and one F atom has moved 1.4 Å towards the defect's site.", "With self-interaction taken out, the study in r²SCAN traps an electron 3.66 eV from the conduction-band bottom, at a charge of +1. Methods can differ by half an eV or more on such a carrier, even on one structure.", "The 4f electrons of Tb are held in the core, so any band edge, level or trapping that they would bring is left out. No run was made at a negative charge, since the search stops where PBEsol shows no level of the defect's own for more electrons, so such a state isn't ruled out.", "HSE06 often makes so wide a gap too narrow, by a few tenths of an eV or, in the widest, by over 2 eV, so levels may lie further from one edge or both than is given, and one just inside the true gap may be missed."]}, "run_times": {"this_property": ["Our DFT code, r²SCAN single point (9 atoms, 80 k-points): 5 s on 4 vCPUs (AMD EPYC).", "Our DFT code, HSE06 single point with band energies (9 atoms, 48 k-points, bands at 2 k-points): 18 s on 16 vCPUs (AMD EPYC).", "Our DFT code, r²SCAN single point with band energies (9 atoms, 175 k-points, bands at 4 k-points): 7 s on 4 vCPUs (AMD EPYC).", "Our DFT code, r²SCAN DFPT Γ-point phonons, permittivity and Born charges with their ground state (9 atoms, 80 k-points, further k-points of its own for the field's response): 13 s on 16 vCPUs (AMD EPYC).", "pydefect, finite-size charge corrections, 17 runs: 2 s each on 4 vCPUs, summing to 34 s.", "Its runs, timed or not, include those on the perfect crystal, and the semilocal search for the defect's structures."]}}